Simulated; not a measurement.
{"property": "segregation of a dopant, solute or vacancy to a planar fault", "host": "Al", "host_structure": "fcc", "fault": "intrinsic stacking fault on (1 1 1)", "guest": "Ti on a site of Al", "series": ["Guests on sites of Al at the intrinsic stacking fault on (1 1 1) in fcc Al"], "definition": "A segregation energy is that of the cell with the guest at a site, less that with it at the reference, 12.7 Å from the fault's middle. A negative one means that the fault binds the guest.", "method": "r²SCAN in VASP 6.6.1, with plane waves and PAW, in a fixed periodic cell of 132 sites, in which the faults lie 25 Å apart and the guest 9.8 Å from its images. The learned potential PET-MAD, which knows no charge, relaxed 15 starts, with the guest or its neighbours pushed off each site. r²SCAN relaxed every atom, from each ideal site, with no shake to break a start's symmetry. It took the PAW files Al and Ti_sv, and our own optimiser moved the atoms. Any Bader charges are critic2's, on VASP's grid, and any moments are within the PAW spheres. The plane waves had a cutoff of 350 eV, with Gaussian smearing of 0.2 eV, and energies are taken to zero width. It was relaxed on 4×4×1 k-points, and its energy is on 10×10×3. Each final structure was run with and without spin, on the coarser mesh, and the lower state kept. PBEsol and RPBE repeated the main sites as single points on r²SCAN's structures, at 350 and 350 eV. The structures were scaled by 1.007 for PBEsol and 1.018 for RPBE, which brings the pure host to that functional's own volume. There is no spin–orbit coupling, and no vibration or temperature. Neighbours are listed out to 3.44 Å, or to 1.22 times the nearest one's distance if that is more. The clean fault's and the perfect crystal's values are from smaller cells, with their own meshes and cutoffs.", "known_errors": "No segregation energy has been checked directly. The changes that they imply in an intrinsic fault's energy missed their check against four measured alloys of Cu and Ag, with 5 to 10% of solute: all fell, as measured, but the median error was 75% (8 mJ/m²), and the three of Cu fell too far. Wider or longer cells, or denser k-meshes, moved the energies of ten substitutional solutes in nonmagnetic elemental metals by 0.005 eV (5%) on average, and at most by 0.02. Larger cells weren't tried in compounds. A search with three times the starts and no symmetry changed one of 13 cases drawn at random, none of them an interstitial, by over 0.01 eV. That was Ni in TiN, by 0.06, which can leave its site in several directions. A metal's expansion is an estimate, corrected by the finer mesh's stress and a guessed stiffness, and can differ by 0.05 Å from its relaxed structure's. Any checks and tests that are quoted were made in another program, our DFT code, on like cells. On six nonmagnetic solutes in metals, the two programs' segregation energies differed on average by 0.005 eV (6%) in r²SCAN, and 0.006 (9%) in PBEsol and RPBE.", "doubts": ["Some of these results are doubtful; see the notes after them."], "segregation_energy_on_the_site_nearest_the_fault's_middle_eV": {"r2SCAN": -0.101, "PBEsol": -0.052, "RPBE": -0.049}, "agreement": "The methods agree on the sign. They span 0.052, or 77% of their mean size.", "sites": [{"height_ang": -1.17, "segregation_energy_eV": {"r2SCAN": -0.101, "PBEsol": -0.052, "RPBE": -0.049}, "r2SCAN": {"without_the_guest": {"stacking": "hexagonal", "neighbours_ang": "6 Al at 2.821, 3 Al at 2.832, 3 Al at 2.846"}, "neighbours_ang": "3 Al at 2.788, 6 Al at 2.819, 3 Al at 2.856", "move_off_the_site_ang": 0.09, "bader_charge_e": 1.0, "segregation_on_the_coarser_mesh_eV": -0.078}}, {"height_ang": -3.48, "segregation_energy_eV": {"r2SCAN": -0.071, "PBEsol": -0.011, "RPBE": -0.005}, "r2SCAN": {"without_the_guest": {"stacking": "cubic", "neighbours_ang": "3 Al at 2.816, 6 Al at 2.821, 3 Al at 2.832"}, "neighbours_ang": "3 Al at 2.782, 6 Al at 2.818, 3 Al at 2.843", "move_off_the_site_ang": 0.08, "bader_charge_e": 1.0, "segregation_on_the_coarser_mesh_eV": -0.051}}, {"height_ang": -5.78, "segregation_energy_eV": {"r2SCAN": 0.016}, "r2SCAN": {"without_the_guest": {"stacking": "cubic", "neighbours_ang": "3 Al at 2.816, 9 Al at 2.821"}, "neighbours_ang": "3 Al at 2.798, 9 Al at 2.810", "move_off_the_site_ang": 0.01, "bader_charge_e": 1.0, "segregation_on_the_coarser_mesh_eV": 0.033}}, {"height_ang": -10.39, "segregation_energy_eV": {"r2SCAN": -0.047}, "r2SCAN": {"without_the_guest": {"stacking": "cubic", "neighbours_ang": "12 Al at 2.822"}, "neighbours_ang": "6 Al at 2.806, 6 Al at 2.810", "move_off_the_site_ang": 0.0, "bader_charge_e": 1.0, "segregation_on_the_coarser_mesh_eV": -0.038}}, {"height_ang": -12.69, "role": "the reference", "stands_at_eV": 0.0, "r2SCAN": {"without_the_guest": {"stacking": "cubic", "neighbours_ang": "12 Al at 2.822"}, "neighbours_ang": "12 Al at 2.809", "move_off_the_site_ang": 0.0, "bader_charge_e": 1.0}}], "change_in_the_fault's_energy_for_each_percent_of_those_sites_mJ_per_m2": {"about": "It's an estimate for dilute guests spread at random, with no segregation. One part sums the energies on the 6 atomic planes of Al nearest the fault, and is uncertain by about 6.6, from the reference alone. The other is from the clean fault's energies in our DFT code under biaxial strains of ±2%, as each per cent changes the lattice by +0.02%, taken as alike along all axes.", "r2SCAN": -7.3, "its_parts": {"from_the_sites": -7.3, "from_the_lattice": 0.0}}, "relaxation_volume_at_the_reference_from_the_cell's_pressure_r2SCAN_ang3": 1.0, "clean_fault_r2SCAN": {"energy_mJ_per_m2": 161, "expansion_along_the_normal_ang": 0.05, "volume_for_each_site_ang3": 15.9}, "perfect_crystal_r2SCAN": {"space_group": "Fm-3m (225)", "unstrained_cell_to_which_the_indices_refer": {"a_ang": 3.989, "b_ang": 3.989, "c_ang": 3.989, "alpha": 90.0, "beta": 90.0, "gamma": 90.0}, "bulk_modulus_at_fixed_shape_and_sites_GPa": 93}, "structures_r2SCAN": {"about": "The atoms are those nearest the guest, in Å from it, with z along the fault's normal.", "cell_ang": [[8.462, -4.885, 0.0], [0.0, 9.771, 0.0], [0.0, 0.0, 25.387]], "at_a_height_of_-1.17_ang": ["Ti 0.000 0.000 0.000", "Al 1.424 0.822 2.251", "Al 0.000 -1.645 2.251", "Al -1.424 0.822 2.251", "Al 1.403 2.443 -0.082", "Al 2.818 -0.006 -0.082", "Al -1.414 -2.437 -0.082", "Al 1.414 -2.437 -0.082", "Al -2.818 -0.006 -0.082", "Al -1.403 2.443 -0.082", "Al 1.398 0.807 -2.356", "Al 0.000 -1.614 -2.356", "Al -1.398 0.807 -2.356", "Al -2.853 -1.647 2.249", "Al 2.853 -1.647 2.249", "Al 0.000 3.294 2.249", "Al -2.851 -1.646 -2.405", "Al 2.851 -1.646 -2.405", "Al 0.000 3.292 -2.405", "Al 0.000 0.000 4.578", "Al 2.813 3.257 2.236", "Al 4.227 0.807 2.236", "Al -1.414 -4.064 2.236", "Al 1.414 -4.064 2.236", "Al -4.227 0.807 2.236", "Al -2.813 3.257 2.236", "Al -4.227 -2.440 -0.095", "Al 0.000 4.880 -0.095", "Al 4.227 -2.440 -0.095", "Al 2.801 3.252 -2.403"], "at_the_reference": ["Ti 0.000 0.000 0.000", "Al 1.406 0.812 -2.292", "Al -1.406 -0.812 2.292", "Al 1.406 -0.812 2.292", "Al 0.000 -1.623 -2.292", "Al 0.000 1.623 2.292", "Al -1.406 0.812 -2.292", "Al 1.405 2.433 0.000", "Al 2.809 0.000 0.000", "Al -1.405 -2.433 0.000", "Al 1.405 -2.433 0.000", "Al -2.809 0.000 0.000", "Al -1.405 2.433 0.000", "Al 2.847 1.644 2.314", "Al -2.847 -1.644 -2.314", "Al 0.000 -3.287 2.314", "Al 2.847 -1.644 -2.314", "Al -2.847 1.644 2.314", "Al 0.000 3.287 -2.314", "Al -4.216 -0.801 2.311", "Al 2.802 3.251 -2.311", "Al -2.802 -3.251 2.311", "Al 4.216 0.801 -2.311", "Al -1.415 -4.052 -2.311", "Al 2.802 -3.251 2.311", "Al 1.415 -4.052 -2.311", "Al 4.216 -0.801 2.311", "Al -4.216 0.801 -2.311", "Al -1.415 4.052 2.311", "Al -2.802 3.251 -2.311"]}, "notes_on_the_results": {"doubts": ["The two farthest sites differ by 0.047 eV, or 47% of the largest energy near the fault, so the reference is that uncertain."]}, "run_times": ["r²SCAN relaxation of the perfect crystal, in VASP (1 atoms): 258 s on 16 vCPUs (AMD EPYC).", "r²SCAN relaxation of a fault, with single points of it and of the perfect crystal, in VASP (11 atoms): 968 s on 32 vCPUs (AMD EPYC).", "a search of a guest's sites and forms on the learned potential PET-MAD (132 atoms): 66 s on 16 vCPUs (AMD EPYC).", "r²SCAN runs of the wide cell without a guest, in VASP, 2 runs (132 atoms): 2,613 to 4,060 s each on 32 vCPUs (AMD EPYC).", "r²SCAN relaxation and single point of a guest at one site, in VASP, 5 runs (132 atoms): 4,033 to 6,168 s each on 32 vCPUs (AMD EPYC).", "PBEsol search for the perfect crystal's volume, in VASP (1 atoms): 50 s on 16 vCPUs (AMD EPYC).", "PBEsol single points on r²SCAN's structures, in VASP, 3 runs (132 atoms): 1,438 to 2,618 s each on 32 vCPUs (AMD EPYC).", "RPBE search for the perfect crystal's volume, in VASP (1 atoms): 55 s on 16 vCPUs (AMD EPYC).", "RPBE single points on r²SCAN's structures, in VASP, 3 runs (132 atoms): 1,516 to 2,560 s each on 32 vCPUs (AMD EPYC, Intel Xeon)."]}